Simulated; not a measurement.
{"formula": "Cu3Ag", "space_group": "P2_1/m", "property": "orbital make-up of the electronic states", "method": {"name": "r²SCAN, with Löwdin's projections of the states", "program": "our DFT code", "known_error": "In our tests on 61 crystals, our DFT code and VASP agreed within 0.05 eV on a centre and 1 point on a share nine times in ten, but another choice of orbitals often changes a share by 10 to 60% of itself, and typically moves a centre by 0.1 eV, or by 0.3 for an early metal's d and 0.7 for a metal's p."}, "notes": ["Our DFT code projects the states on free atoms' orbitals, made orthogonal by Löwdin's method, and our own script averages over energy, so counts and shares are approximate.", "A shell's centre is the mean energy of the middle 80% of its filled states, over all its element's atoms, and its marks are the means around their 10% and 90% points. Its count includes its share of the bonds, so a formally empty shell has one too.", "Energies are from the Fermi level, and states are counted down to −12 eV. A shell may have gaps between its marks, so its centre is a mean and needn't be a level. Weight in a distant band can pull a mark far out, and the centre too.", "Densities of states are of both spins, and are converged to about 5%, except beside narrow peaks and in dips. Those at the Fermi level are averaged over about 0.1 eV, so beside a steep edge they take in its tail."], "caution": "Some of these results are doubtful; see the notes after them.", "values": {"filled_shells": {"Cu 3d": {"electrons_per_atom": 9.8, "centre_eV": -2.85, "lower_mark_eV": -4.4, "upper_mark_eV": -1.8}, "Ag 4d": {"electrons_per_atom": 9.8, "centre_eV": -5.13, "lower_mark_eV": -6.4, "upper_mark_eV": -3.1}}, "states_at_the_fermi_level_per_eV_per_atom": 0.29, "mean_states_per_eV_per_atom_in_ranges_from_the_fermi_level": {"−1.5 to 0 eV": 0.32, "−0.3 to 0 eV": 0.28, "0 to 0.3 eV": 0.31, "0 to 1.5 eV": 0.27}, "shares_at_the_fermi_level_percent": {"Cu 3d": 24, "Ag 4d": 4, "the rest": 72}, "states_at_the_fermi_level_per_eV_per_atom_of_its_element": {"Cu 3d": 0.093, "Ag 4d": 0.047}}, "structure": {"cell": {"a": 6.388, "b": 2.721, "c": 6.753, "beta": 117.99}, "sites": [["Cu", "2e", 0.0262, 0.25, 0.3595], ["Cu", "2e", 0.335, 0.25, 0.8546], ["Cu", "2e", 0.6106, 0.25, 0.4213], ["Ag", "2e", 0.7809, 0.25, 0.8693]], "relaxed_in": "r²SCAN", "starting_structure": "a calculated one from the Open Quantum Materials Database"}, "ground_state": {"method": "r²SCAN", "program": "our DFT code", "energy_above_hull_meV_per_atom": 85, "magnetic_order": "none"}, "notes_on_the_results": {"notes": ["Within 1.5 eV of the Fermi level the density of states, per eV and atom and averaged over about 0.1 eV, is highest (0.55) at the lower end of that range. Within 1.5 eV of the Fermi level it is lowest (0.24) at +1.30 eV.", "The rest of the states lies in shells that aren't named, such as most elements' outer s, or in no orbital, as between the atoms. At the Fermi level it is so large that the named shells are a poor description. Most metals' empty p shells aren't projected on, so their neighbours' counts and shares take in part of that weight.", "The remaining notes are on the crystal's structure and ground state.", "The crystal's relaxation moved far from the starting structure.", "Another structure of this formula, one from OQMD in space group P4/nmm, lies 28 meV per atom below the crystal."]}, "run_times": {"this_property": ["Our DFT code, r²SCAN single point with density of states (8 atoms, 546 k-points, 3,168-point k-mesh for the density of states): 45 s on 16 vCPUs (Intel Xeon)."]}}